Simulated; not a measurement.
{"formula": "Li3Ag2Ge3", "space_group": "Pn-3m", "property": "relaxed structure and formation energy", "method": {"name": "r²SCAN", "program": "dft", "known_error": "On alloys and other crystals with few anions or none in our tests, it missed measured formation enthalpies by 0.05 eV per atom and volumes by 1.5% on average. Its competing phases and elements may have used any of our builds. Put on one zero, their energies agreed within 0.13 meV per atom in nine of ten, but about one magnetic run in fifty ended in another state."}, "notes": ["A learned potential took the relaxation's first steps, and DFT finished it. No distortion of lower symmetry was looked for, except any that an order of spins or orbitals brings, so the crystal may be unstable against one.", "The hull is built from a list of measured and predicted phases of these elements, in the same method. Most of those were relaxed by a learned potential and then loosely by DFT, which in a few left the potential's cell as it was.", "In our tests the cohesive energies of 22 transition metals missed by 0.4 eV per atom on average, and a compound carries its elements' errors in proportion.", "The states at the Fermi level are averaged over about 0.1 eV.", "A label such as Li1 counts that element's sites, in the structure's order.", "The formation energy is relative to bcc Li, fcc Ag and diamond Ge.", "Our list of phases has no other structure of this formula, so none was compared."], "structure": {"origin_choice": 2, "cell": {"a": 6.378}, "sites": [["Li", "2a", 0.25, 0.25, 0.25], ["Li", "4b", 0, 0, 0], ["Ag", "4c", 0.5, 0.5, 0.5], ["Ge", "6d", 0.25, 0.75, 0.75]], "relaxed_in": "r²SCAN", "before_relaxation": {"source": "a calculated one from the Materials Project", "space_group": "Pn-3m", "origin_choice": 2, "cell": {"a": 6.439}, "sites": [["Li", "2a", 0.25, 0.25, 0.25], ["Li", "4b", 0, 0, 0], ["Ag", "4c", 0.5, 0.5, 0.5], ["Ge", "6d", 0.25, 0.75, 0.75]]}}, "values": {"formation_energy_eV_per_atom": -0.116, "energy_above_hull_meV_per_atom": 127, "cohesive_energy_eV_per_atom": 2.88, "band_gap_eV": 0.0, "states_at_fermi_level_per_eV_per_atom": 0.18, "unenhanced_sommerfeld_coefficient_mJ_per_K2_per_mol_of_atoms": 0.43, "density_g_per_cm3": 5.82, "volume_Å3_per_atom": 16.22, "magnetic_order": "none", "dimensions_of_bonding": 3, "is_polar": false, "nearest_neighbours_Å": {"Li–Ag": 2.76, "Li–Ge": 2.76, "Li–Li": 2.76}, "neighbours": {"Li1": "4 Li at 2.76 Å, 4 Ag at 2.76 Å and 6 Ge at 3.19 Å", "Li2": "2 Li at 2.76 Å, 6 Ge at 2.76 Å and 6 Ag at 3.19 Å", "Ag": "8 Li (2 at 2.76 and 6 at 3.19 Å) and 6 Ge at 2.76 Å", "Ge": "6 Li (4 at 2.76 and 2 at 3.19 Å), 4 Ag at 2.76 Å and 4 Ge at 3.19 Å"}, "lowest_mixture_of_other_formulas": [{"formula": "Li2AgGe", "space_group": "R-3m", "share_of_atoms": 0.75, "formation_energy_eV_per_atom": -0.323}, {"formula": "Ge", "share_of_atoms": 0.188}, {"formula": "Ag", "share_of_atoms": 0.062}], "energy_above_that_mixture_meV_per_atom": 127}, "measured": ["Measured on Li3Ag2Ge3 (P42/nnm): volume 14.78 Å³/atom (diffraction)."], "notes_on_the_results": {"notes": ["The relaxed crystal is itself among the listed phases, one from the Materials Project, and the Materials Project or the COD lists a sample in its space group.", "No moments survive from a start with parallel spins.", "Its electrons could fill whole bands, but these overlap the next by at least 1.34 eV."]}, "run_times": {"relaxation_and_ground_state": ["r²SCAN single point, 4 runs (16 atoms): from 9 s (128 k-points, light settings) to 14 s (500 k-points) on 4 vCPUs (AMD EPYC), summing to 46 s.", "r²SCAN relaxation (16 atoms, 128 k-points, 4 steps): 15 s on 4 vCPUs (AMD EPYC).", "r²SCAN single point with band energies (16 atoms, 256 k-points, bands at 44 k-points): 8 s on 16 vCPUs (AMD EPYC).", "Together these used 6.2 vCPU-minutes."]}}